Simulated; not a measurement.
{"formula": "Ca3Ag4Ga2", "space_group": "C2/m", "property": "relaxed structure and formation energy", "method": {"name": "r²SCAN", "program": "dft", "known_error": "On alloys and other crystals with few anions or none in our tests, it missed measured formation enthalpies by 0.05 eV per atom and volumes by 1.5% on average. Its competing phases and elements may have used any of our builds. Put on one zero, their energies agreed within 0.13 meV per atom in nine of ten, but about one magnetic run in fifty ended in another state."}, "notes": ["A learned potential took the relaxation's first steps, and DFT finished it. No distortion of lower symmetry was looked for, except any that an order of spins or orbitals brings, so the crystal may be unstable against one.", "The hull is built from a list of measured and predicted phases of these elements, in the same method. Most of those were relaxed by a learned potential and then loosely by DFT, which in a few left the potential's cell as it was.", "In our tests the cohesive energies of 22 transition metals missed by 0.4 eV per atom on average, and a compound carries its elements' errors in proportion.", "The states at the Fermi level are averaged over about 0.1 eV.", "A label such as Ca1 counts that element's sites, in the structure's order.", "The formation energy is relative to fcc Ca, fcc Ag and α-Ga.", "Our list of phases has no other structure of this formula, so none was compared."], "values": {"formation_energy_eV_per_atom": -0.352, "energy_above_hull_meV_per_atom": 50, "cohesive_energy_eV_per_atom": 2.95, "band_gap_eV": 0.0, "states_at_fermi_level_per_eV_per_atom": 0.44, "unenhanced_sommerfeld_coefficient_mJ_per_K2_per_mol_of_atoms": 1.05, "density_g_per_cm3": 5.63, "volume_Å3_per_atom": 22.66, "magnetic_order": "none", "dimensions_of_bonding": 3, "is_polar": false, "nearest_neighbours_Å": {"Ag–Ga": 2.62, "Ca–Ag": 3.11}, "neighbours": {"Ca1": "8 Ag (4 at 3.23, 2 at 3.28 and 2 at 3.41 Å), 4 Ga at 3.53 Å and 2 Ca at 3.77 Å", "Ca2": "8 Ag at 3.11 to 3.32 Å, 4 Ga (1 at 3.14, 1 at 3.23 and 2 at 3.24 Å) and 2 Ca at 3.55 and 3.77 Å", "Ag1": "3 Ga (2 at 2.62 and 1 at 2.85 Å), 1 Ag at 2.91 Å and 6 Ca at 3.21 to 3.41 Å", "Ag2": "1 Ga at 2.62 Å, 2 Ag at 2.80 Å and 6 Ca at 3.11 to 3.28 Å", "Ga": "4 Ag (3 at 2.62 and 1 at 2.85 Å) and 6 Ca at 3.14 to 3.53 Å"}, "shortest_distances_of_other_pairs_Å": {"Ga–Ga": 3.84}, "lowest_mixture_of_other_formulas": [{"formula": "CaAgGa", "space_group": "Imm2", "share_of_atoms": 0.667, "formation_energy_eV_per_atom": -0.464, "structure_is_by_analogy": true}, {"formula": "CaAg2", "space_group": "Imma", "share_of_atoms": 0.333, "formation_energy_eV_per_atom": -0.28, "structure_is_from": "the Materials Project"}], "energy_above_that_mixture_meV_per_atom": 50}, "structure": {"cell": {"a": 10.802, "b": 4.65, "c": 8.799, "beta": 112.65}, "sites": [["Ca", "2a", 0, 0, 0], ["Ca", "4i", 0.3556, 0, 0.3134], ["Ag", "4i", 0.0934, 0, 0.4172], ["Ag", "4i", 0.2768, 0, 0.9289], ["Ga", "4i", 0.351, 0, 0.6787]], "relaxed_in": "r²SCAN", "before_relaxation": {"source": "a calculated one from the Alexandria database", "space_group": "C2/m", "cell": {"a": 10.891, "b": 4.726, "c": 8.821, "beta": 112.76}, "sites": [["Ca", "2a", 0, 0, 0], ["Ca", "4i", 0.3527, 0, 0.3161], ["Ag", "4i", 0.0894, 0, 0.4124], ["Ag", "4i", 0.2775, 0, 0.9297], ["Ga", "4i", 0.3553, 0, 0.6816]]}}, "notes_on_the_results": {"notes": ["No lower state came from starting with parallel spins."]}, "run_times": {"relaxation_and_ground_state": ["The learned potential PET-MAD, first guess at the structure, which DFT may not use (9 atoms): 13 s on 4 vCPUs (AMD EPYC).", "r²SCAN single point, 2 runs (9 atoms): 15 s (192 k-points, light settings) and 16 s (64 k-points, spin-polarised) on 4 vCPUs (AMD EPYC).", "r²SCAN single point, 3 runs (9 atoms): from 9 s to 9 s (both of those: 192 k-points, spin-polarised, light settings) on 16 vCPUs (AMD EPYC), summing to 27 s.", "r²SCAN relaxation (9 atoms, 192 k-points, 4 steps): 8 s on 16 vCPUs (AMD EPYC).", "r²SCAN single point with band energies (9 atoms, 240 k-points, bands at 264 k-points): 18 s on 16 vCPUs (AMD EPYC).", "Together these used 17 vCPU-minutes."]}}